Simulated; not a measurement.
{"formula": "TaPt6In", "space_group": "P4/mmm", "property": "plasma frequency and Fermi velocity", "method": {"name": "r²SCAN", "program": "The DFT code and BoltzTraP2 26.3.1", "known_error": "In our tests on 28 metals, its plasma frequencies missed the measured ones by 13% in the median and were mostly too high, most of all in the magnets Fe and FeSn, at 1.7 and 2.6 times the measured."}, "notes": ["BoltzTraP2 interpolated the bands from 2465 irreducible k-points. The sums over the Fermi surface are at 300 K, without spin–orbit coupling. The plasma frequency is Drude's, unscreened. All electrons are taken to have one mean free path λ, which isn't calculated. Correlations that make electrons heavier are left out."], "values": {"plasma_frequency_eV": 1.89, "rms_fermi_velocity_1e5_m_per_s": 3.81, "resistivity_times_mean_free_path_1e-16_ohm_m2": 62.2, "lowest_plasma_frequency_eV": 1.8, "highest_plasma_frequency_eV": 2.05, "resistivity_times_mean_free_path_along_best_axis_1e-16_ohm_m2": 50.9, "resistivity_times_mean_free_path_along_worst_axis_1e-16_ohm_m2": 69.9}, "structure": {"cell": {"a": 3.994, "c": 7.979}, "sites": [["Ta", "1a", 0, 0, 0], ["Pt", "1c", 0.5, 0.5, 0], ["Pt", "1d", 0.5, 0.5, 0.5], ["Pt", "4i", 0, 0.5, 0.2382], ["In", "1b", 0, 0, 0.5]], "relaxed_in": "r²SCAN", "starting_structure": "a calculated one from the Alexandria database"}, "ground_state": {"method": "r²SCAN", "program": "dft", "energy_above_hull_meV_per_atom": 0, "magnetic_order": "none"}, "notes_on_the_results": {"notes": ["The plasma frequency is 1.80 eV in the ab plane and 2.05 along c, with a root mean square of 1.89. On their own k-mesh, these sums have 0.15 states per eV and atom at the Fermi level.", "The resistivity times λ is 69.9 × 10⁻¹⁶ Ω m² in the ab plane and 50.9 along c, with a harmonic mean of 62.2."]}, "run_times": {"this_property": ["r²SCAN single point with band energies, 2 runs (8 atoms, 384 k-points): 19 s (bands at 165 k-points) and 20 s (bands at 65 k-points) on 4 vCPUs (AMD EPYC).", "r²SCAN single point with band energies, 8 runs (8 atoms, 384 k-points): from 11 s (bands at 320 k-points) to 24 s (bands at 1,232 k-points) on 16 vCPUs (AMD EPYC), summing to 2.0 min.", "BoltzTraP2, band interpolation and Boltzmann transport, 5 runs (8 atoms, 7 bands): from 5 s (165 irreducible k-points) to 59 s (2,465 irreducible k-points) on 4 vCPUs (AMD EPYC), summing to 90 s.", "Together these used 41 vCPU-minutes."]}}